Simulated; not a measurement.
{"formula": "Rb7O2Cl3", "space_group": "I4/mmm", "property": "Bader charges", "method": {"name": "r²SCAN+rVV10, with Bader's analysis of the density", "program": "our DFT code", "known_error": "In our tests on over 100 crystals, our DFT code's and VASP's mean charges of an element differed by 0.01 e in the median, and by about 0.3 e at most, in perchlorates, where our DFT code's match a calculation with all the electrons."}, "notes": ["A Bader charge is not an oxidation state: in a salt it's usually smaller, and in an alloy it also counts how the atoms share the space.", "Our own script averages the atoms' charges, and gives any maximum of the density on a bond between two like atoms of a non-metal or metalloid to those atoms."], "caution": "The crystal's structure or ground state is in some doubt; see the notes after the results.", "values": {"mean_charges_e": {"Rb": 0.81, "O": -1.51, "Cl": -0.87}, "mean_basin_volumes_Å3": {"Rb": 29.1, "O": 19.2, "Cl": 42.8}}, "structure": {"cell": {"a": 5.353, "c": 26.99}, "sites": [["Rb", "2a", 0, 0, 0], ["Rb", "4e", 0, 0, 0.1972], ["Rb", "8g", 0, 0.5, 0.0962], ["O", "4e", 0, 0, 0.1011], ["Cl", "2b", 0, 0, 0.5], ["Cl", "4e", 0, 0, 0.3204]], "relaxed_in": "r²SCAN+rVV10", "starting_structure": "a calculated one from the Alexandria database"}, "ground_state": {"method": "r²SCAN+rVV10", "program": "our DFT code", "energy_above_hull_meV_per_atom": 51, "magnetic_order": "none"}, "notes_on_the_results": {"notes": ["The basins leave out 4% of the cell, where the density is under 0.001 electrons per bohr³.", "The remaining notes are on the crystal's structure and ground state.", "At its size, the gap in r²SCAN+rVV10 is typically 20 to 40% too narrow, by our tests, and can be under half the real one."]}, "run_times": {"this_property": ["Our DFT code, r²SCAN+rVV10 single point with Bader charges (12 atoms, 100 k-points): 27 s on 4 vCPUs (Intel Xeon)."]}}